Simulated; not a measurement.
{"property": "how strain changes a hop's barrier", "host": "hcp Ru", "formula": "Ru", "defect": "an interstitial H", "symbol": "H_i", "method": "Plane-wave PAW DFT, in a supercell of 96 sites with 4×4×4 k-points, Methfessel–Paxton smearing of 0.2 eV and the defect's own symmetry, at 0 K and without vibrations, dispersion or spin–orbit coupling. The starts are the lowest form and the highest saddle of the lowest path for long-range travel that a search with elastic bands had found in r²SCAN, without strain and with an older build. PBEsol relaxed the atoms to 0.005 eV/Å without strain, and to 0.01 at each strain of the series. The saddle, to twice those forces, came from a minimum-mode search on 2×2×2 k-points that tested its curvature and order once but not its ends, and was mostly followed by relaxations across that mode and our own Newton steps along it. r²SCAN and RPBE each moved the atoms again, without strain. Each method has its own lattice and elastic constants, and its cutoff's middle is 510 eV in PBEsol, 570 eV in r²SCAN and 510 eV in RPBE. Each relaxed cell was searched for lower electronic states of that symmetry. A strained one starts from the unstrained structure and magnetic order, so another form may come lower under strain. Dipoles come from the stress less the perfect supercell's, averaged over the defect's own symmetry.", "known_error": "This kind missed its check against measurements. The main methods missed five measured migration volumes, all small and four of them in metals, by 93% of their mean size on average, and one in its sign. PBEsol came within 15% on average of ten activation volumes of diffusion in Cu, Ag, Au and Al, but those are mostly the vacancy's formation. Five interstitials' anisotropies at rest in bcc metals came within 4% on average, though four were measured only as one range. No compound or saddle's anisotropy was checked. The k-mesh suits the barrier and the migration volume, in which its error mostly cancels, but is coarse for each state's own relaxation volume and dipole. ", "definitions": "Strain and stress are positive in tension. The conventional cell's a lies along x and its b in the plane of x and y, and tensors are listed as xx, yy, zz, yz, xz and xy. The elastic dipole is minus the formation energy's slope in the strain, with the atoms' chemical potentials fixed. The relaxation volume is that energy's slope in the pressure, where 1 Å³ is 6.24 meV/GPa. It's the crystal's change of volume at a fixed number of sites. An atom's listed neighbours are only its nearest, and may leave out bonds that are over about a tenth longer. The barrier is the saddle's energy over the lowest form's, which needn't lie beside it, and leaves out the defect's formation. The migration dipole is the saddle's less the mean over the lowest form's orientations, and a positive migration volume means that pressure raises the barrier. Under biaxial strain the crystal is a film on the named plane with a free face, and under uniaxial stress a bar along the named direction with free sides, both by linear elasticity.", "notes": ["In this host the slopes under biaxial strain or uniaxial stress may depend on the k-mesh. In three of eight repeats on a finer k-mesh in non-cubic metals, a single defect's slope under biaxial strain or uniaxial stress moved by 12 to 17%, while its volume held.", "The series changes the barrier by more than the margin at which the search met another path's top. No such rival was strained, so at the larger strains this needn't be the barrier to travel.", "Without strain, one such path runs only along one line, or any equivalent one, and the search found none as low that spreads further."], "host_crystal": {"space_group": "P6_3/mmc", "a_b_c_Å": {"PBEsol": [2.691, 2.691, 4.247], "r²SCAN": [2.704, 2.704, 4.262], "RPBE": [2.734, 2.734, 4.312]}, "volume_per_atom_Å3": {"PBEsol": 13.32, "r²SCAN": 13.49, "RPBE": 13.96}, "bulk_modulus_GPa": {"PBEsol": 348, "r²SCAN": 338, "RPBE": 296}, "elastic_constants_in_PBEsol_GPa": {"C11": 630, "C12": 203, "C13": 189, "C33": 712, "C44": 209, "C66": 214}}, "lowest_form": {"structure_in_PBEsol": {"point_group_within_0.04_Å": "-3m", "in_words": "One H lies between the sites, with 6 Ru at 1.92 Å.", "nearest_atoms_Å": ["H 0.00 0.00 0.00", "Ru -1.37 0.79 1.08", "Ru 1.37 -0.79 -1.08", "Ru -1.37 -0.79 -1.08", "Ru 0.00 -1.59 1.08", "Ru 0.00 1.59 -1.08", "Ru 1.37 0.79 1.08"]}, "Bader_charges_and_volumes_in_PBEsol": "H -0.18 e and 2.3 Å³", "elastic_dipole_eV": {"PBEsol": [4.7, 4.7, 4.7, 0.0, 0.0, 0.0], "r²SCAN": [4.6, 4.6, 4.7, 0.0, 0.0, 0.0], "RPBE": [4.1, 4.1, 4.2, 0.0, 0.0, 0.0]}, "relaxation_volume_Å3": {"PBEsol": 2.2, "r²SCAN": 2.2, "RPBE": 2.3}}, "saddle": {"structure_in_PBEsol": {"point_group_within_0.04_Å": "-6m2", "in_words": "One H lies between the sites, with 3 Ru at 1.66 Å.", "nearest_atoms_Å": ["H 0.00 0.00 0.00", "Ru 0.00 1.66 0.00", "Ru -1.44 -0.83 0.00", "Ru 1.44 -0.83 0.00"]}, "Bader_charges_and_volumes_in_PBEsol": "H -0.18 e and 2.4 Å³", "elastic_dipole_eV": {"PBEsol": [8.4, 8.4, 3.6, 0.0, 0.0, 0.0], "r²SCAN": [8.2, 8.2, 3.8, 0.0, 0.0, 0.0], "RPBE": [7.5, 7.5, 3.5, 0.0, 0.0, 0.0]}, "relaxation_volume_Å3": {"PBEsol": 3.2, "r²SCAN": 3.3, "RPBE": 3.4}}, "hop": {"largest_moves_between_its_ends": "H by (0.0, 0.0, -2.1) Å", "barrier_eV": {"PBEsol": 0.6, "r²SCAN": 0.53, "RPBE": 0.51}, "migration_dipole_eV": {"PBEsol": [3.7, 3.7, -1.1, 0.0, 0.0, 0.0], "r²SCAN": [3.6, 3.6, -0.8, 0.0, 0.0, 0.0], "RPBE": [3.3, 3.3, -0.8, 0.0, 0.0, 0.0]}, "migration_volume_Å3": {"PBEsol": 1.0, "r²SCAN": 1.1, "RPBE": 1.1}, "slopes_of_the_barrier": {"meV_per_%_of_biaxial_strain": {"(0 0 1)": {"PBEsol": -79, "r²SCAN": -77, "RPBE": -71}}, "meV_per_%_of_strain_under_uniaxial_stress": {"[1 0 0]": {"PBEsol": -29, "r²SCAN": -28, "RPBE": -26}}}, "classical_rates_with_an_assumed_prefactor_of_1e13_per_s": {"at_400_°C": {"log10_of_hops_per_s": {"PBEsol": 8.5, "r²SCAN": 9.0, "RPBE": 9.2}, "factor_at_1_GPa_of_pressure": {"PBEsol": 0.9, "r²SCAN": 0.89, "RPBE": 0.88}, "range_of_the_methods_in_decades": 0.7}}}, "agreement_of_the_methods": "Each of the defect's volumes and slopes has 3 methods. Of the 5 that aren't close to zero, they agree on every sign, and their range is a median 9% of the largest size.", "series_in_PBEsol": {"hydrostatic_pressure": {"volume_change_%": [-1.5, 0.0, 1.5], "pressure_GPa": [5.41, 0.0, -5.01], "lowest_form": {"mean_distance_from_H_to_its_6_nearest_Ru_Å": [1.912, 1.921, 1.931]}, "saddle": {"mean_distance_from_H_to_its_3_nearest_Ru_Å": [1.653, 1.662, 1.671]}, "barrier_eV": [0.633, 0.599, 0.566]}, "biaxial_strain_on_(0 0 1)": {"strain_%": [-2.0, -1.0, 0.0, 1.0, 2.0], "stress_GPa": [-16.56, -7.79, 0.0, 6.87, 12.89], "volume_change_per_unit_strain": 1.47, "lowest_form": {"mean_distance_from_H_to_its_6_nearest_Ru_Å": [1.902, 1.912, 1.921, 1.932, 1.942]}, "saddle": {"mean_distance_from_H_to_its_3_nearest_Ru_Å": [1.631, 1.646, 1.662, 1.678, 1.694]}, "barrier_eV": [0.769, 0.681, 0.599, 0.523, 0.452]}, "uniaxial_stress_along_[1 0 0]": {"strain_%": [-1.0, 0.0, 1.0], "stress_GPa": [-5.65, 0.0, 5.15], "volume_change_per_unit_strain": 0.54, "lowest_form": {"mean_distance_from_H_to_its_6_nearest_Ru_Å": [1.918, 1.921, 1.925]}, "saddle": {"mean_distance_from_H_to_its_3_nearest_Ru_Å": [1.657, 1.662, 1.668]}, "barrier_eV": [0.627, 0.599, 0.569]}}, "run_times": ["PBEsol relaxation and search for lower states of the perfect supercell, in the DFT code (96 atoms): 76 s on 32 vCPUs (AMD EPYC).", "PBEsol relaxation and search for lower states, in the DFT code (97 atoms): 177 s on 32 vCPUs (AMD EPYC).", "PBEsol relaxations and searches for lower states under strain of the perfect supercell, in the DFT code, 3 runs (96 atoms): 139 to 307 s each on 32 vCPUs (AMD EPYC).", "PBEsol relaxations and searches for lower states under strain, in the DFT code, 3 runs (97 atoms): 347 to 624 s each on 32 vCPUs (AMD EPYC).", "PBEsol saddle search, in the DFT code (97 atoms): 240 s on 32 vCPUs (AMD EPYC).", "PBEsol saddle search and search for lower states, in the DFT code (97 atoms): 211 s on 32 vCPUs (AMD EPYC).", "PBEsol saddle searches and searches for lower states under strain, in the DFT code, 3 runs (97 atoms): 334 to 670 s each on 32 vCPUs (AMD EPYC).", "r²SCAN relaxation and search for lower states of the perfect supercell, in the DFT code (96 atoms): 124 s on 32 vCPUs (AMD EPYC).", "r²SCAN relaxation and search for lower states, in the DFT code (97 atoms): 363 s on 32 vCPUs (AMD EPYC).", "r²SCAN saddle search and search for lower states, in the DFT code (97 atoms): 319 s on 32 vCPUs (AMD EPYC).", "RPBE relaxation and search for lower states of the perfect supercell, in the DFT code (96 atoms): 71 s on 32 vCPUs (AMD EPYC).", "RPBE relaxation and search for lower states, in the DFT code (97 atoms): 157 s on 32 vCPUs (AMD EPYC).", "RPBE saddle search and search for lower states, in the DFT code (97 atoms): 173 s on 32 vCPUs (AMD EPYC)."]}